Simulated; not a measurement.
{"formula": "Si", "space_group": "Cmcm", "property": "Seebeck coefficient against doping and temperature", "of": {"carriers": "holes"}, "method": {"name": "Boltzmann equation at a constant relaxation time, on r²SCAN's bands with spin–orbit coupling", "program": "The DFT code and BoltzTraP2 26.3.1", "known_error": "In our tests on 18 doped crystals with gaps under 1 eV in r²SCAN, it missed 76 measured coefficients by 24 μV/K in the median, and nine in ten by under 100. Our checks add no k-points between the lines that a note describes, so a value can occasionally be off by several times what they show, above all where many bands cross near an edge, as in a supercell."}, "notes": ["Each mass is that of one parabolic band with as many holes and the same conductivity or Seebeck coefficient. Those are of the holes alone, and count the undoped crystal's own among them.", "The values without an axis are for grains of all orientations side by side.", "While one sign of carrier conducts, the coefficient depends on how the relaxation time changes with energy, and not on its length. The second set of values has scattering in proportion to the density of states, which in doped crystals missed measurements by more, nearly always falling short, and sometimes had the wrong sign.", "The highest power factor is sought among the dopings of 10¹⁷ to 10²¹ per cm³ that give the coefficient the carriers' own sign, and leave the Fermi level within 0.5 eV of the gap.", "Doping only moves the Fermi level in the static crystal's bands, which is crude at 10²¹ per cm³. Phonon drag and polarons are left out, and whether the crystal can be so doped or so heated isn't calculated."], "caution": "Some of these results are doubtful; see the notes after them.", "structure": {"cell": {"a": 3.83, "b": 10.719, "c": 12.685}, "sites": [["Si", "8f", 0, 0.0287, 0.0906], ["Si", "8f", 0, 0.2427, 0.0549], ["Si", "8f", 0, 0.4287, 0.1573]], "relaxed_in": "r²SCAN", "starting_structure": "a calculated one from the Materials Project"}, "values": {"net_doping_per_cm3": [1e+18, 1e+19, 1e+20, 1e+21], "seebeck_coefficient_microvolt_per_K": {"300 K": [398, 208, 65, null], "600 K": [481, 291, 118, null], "900 K": [161, 330, 160, null]}, "seebeck_coefficient_with_scattering_by_density_of_states_microvolt_per_K": {"300 K": [353, 167, 39, null], "600 K": [437, 244, 77, null], "900 K": [333, 286, 109, null]}, "seebeck_coefficient_by_axis_microvolt_per_K": {"a": {"300 K": [398, 208, 65, null], "600 K": [480, 292, 119, null], "900 K": [129, 329, 160, null]}, "b": {"300 K": [396, 205, 62, null], "600 K": [480, 288, 115, null], "900 K": [283, 331, 156, null]}, "c": {"300 K": [406, 216, 69, null], "600 K": [490, 300, 121, null], "900 K": [157, 339, 169, null]}}, "conductivity_over_relaxation_time_1e18_per_ohm_m_s": {"300 K": [0.092, 0.91, 8.6, null], "600 K": [0.089, 0.87, 8.2, null], "900 K": [0.19, 0.84, 7.8, null]}, "conductivity_over_relaxation_time_by_axis_1e18_per_ohm_m_s": {"a": {"300 K": [0.2, 1.9, 18, null], "600 K": [0.19, 1.9, 18, null], "900 K": [0.43, 1.8, 17, null]}, "b": {"300 K": [0.065, 0.64, 5.8, null], "600 K": [0.061, 0.6, 5.5, null], "900 K": [0.11, 0.56, 5.1, null]}, "c": {"300 K": [0.016, 0.16, 1.7, null], "600 K": [0.016, 0.16, 1.6, null], "900 K": [0.036, 0.16, 1.5, null]}}, "undoped_seebeck_coefficient_microvolt_per_K": {"600 K": -41, "900 K": -52}, "undoped_seebeck_coefficient_with_scattering_by_density_of_states_microvolt_per_K": {"600 K": 380, "900 K": 245}, "undoped_seebeck_coefficient_by_axis_microvolt_per_K": {"a": {"600 K": -101, "900 K": -89}, "b": {"600 K": 202, "900 K": 119}, "c": {"600 K": 9, "900 K": -67}}, "undoped_conductivity_over_relaxation_time_1e18_per_ohm_m_s": {"600 K": 0.011, "900 K": 0.17}, "undoped_conductivity_over_relaxation_time_by_axis_1e18_per_ohm_m_s": {"a": {"600 K": 0.025, "900 K": 0.4}, "b": {"600 K": 0.0057, "900 K": 0.091}, "c": {"600 K": 0.0018, "900 K": 0.033}}, "undoped_carriers_of_each_sign_per_cm3": {"600 K": 6.2e+16, "900 K": 1.1e+18}, "fermi_level_below_the_valence_band_top_eV": {"300 K": [-0.05, 0.02, 0.16, null], "600 K": [-0.16, -0.04, 0.14, null], "900 K": [-0.26, -0.11, 0.11, null]}, "conductivity_mass_in_electron_masses": {"300 K": [0.31, 0.31, 0.33, null], "600 K": [0.32, 0.32, 0.34, null], "900 K": [0.34, 0.34, 0.36, null]}, "seebeck_mass_in_electron_masses": {"300 K": [0.48, 0.48, 0.48, null], "600 K": [0.48, 0.48, 0.48, null], "900 K": [0.48, 0.48, 0.48, null]}, "highest_power_factor_over_relaxation_time_1e10_W_per_m_K2_s": {"300 K": 4.5, "600 K": 12, "900 K": 20}, "doping_at_that_power_factor_per_cm3": {"300 K": 3e+19, "600 K": 7e+19, "900 K": 1e+20}, "seebeck_coefficient_at_that_power_factor_microvolt_per_K": {"300 K": 138, "600 K": 141, "900 K": 147}, "gap_of_these_bands_eV": 0.69}, "ground_state": {"method": "r²SCAN", "program": "dft", "energy_above_hull_meV_per_atom": 110, "magnetic_order": "none"}, "notes_on_the_results": {"notes": ["The undoped crystal's own electrons and holes change the coefficient by 10 μV/K or more up to 10¹⁹ per cm³ at 900 K, and the second set's often at heavier doping and lower temperature too. Those values hang on the gap, and on giving electrons and holes the same relaxation time. r²SCAN usually makes a gap too narrow. HSE06 gives these bands a gap of 1.03 eV.", "The bands have a gap of 0.69 eV, against a gap of 0.70 eV without spin–orbit coupling.", "The sums count the calculated bands' states within 1.2 eV of the band edges, with BoltzTraP2's limit on the Fermi function's argument (fd._FD_XMAX) set to 60. For the second set, our script finds the mean squared velocity at each energy in bins of 0.005 meV, on up to eight randomly shifted k-meshes.", "BoltzTraP2 interpolated the bands from 468 k-points that symmetry leaves distinct, and misses further points near the edges by about 1 meV. The crystal's lattice planes lie up to 12.7 Å apart, so each k-point near a band edge was put on a line of 12 across the zone, at right angles to those planes. As a check, the sums were repeated with lines of half as many, and with a Fourier series that is smoother from one line to the next, each time with other random shifts. That changes the given tables of Seebeck coefficients and conductivities by 4% or less, with a coefficient's size taken as at least 86 μV/K and at most 500.", "The undoped values hang on the gap, and the coefficient above all on the assumption that electrons and holes have the same relaxation time. At 600 and 900 K the two sets disagree even in its sign, so the bands alone don't settle it. At 600 K they hold only for a perfect crystal, since a real one's defects can outnumber so few carriers. At 300 K so few carriers cross the gap that they aren't given.", "A null Seebeck coefficient at one doping is where the Fermi level would lie over 0.5 eV beyond the gap, which wasn't calculated.", "The remaining notes are on the crystal's structure and ground state.", "Another structure of this formula, a measured one (COD 4104917) in space group Fd-3m, lies 110 meV per atom below the crystal.", "At its size, the gap in r²SCAN is typically 20 to 40% too narrow, by our tests, and can be under half the real one."]}, "run_times": {"this_property": ["r²SCAN+SOC single point with band energies, 4 runs (12 atoms, 80 k-points): from 13 s (bands at 40 k-points) to 1.8 min (bands at 201 k-points) on 16 vCPUs, summing to 2.7 min.", "BoltzTraP2, band interpolation and Boltzmann transport, 3 runs (12 atoms, 9 bands): from 9 s (381 irreducible k-points) to 13 s (468 irreducible k-points) on 4 vCPUs (AMD EPYC), summing to 33 s.", "Together these used 45 vCPU-minutes."]}}